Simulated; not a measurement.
{"formula": "RbI", "space_group": "Fm-3m", "property": "relaxed structure and ground state", "method": {"name": "optB86b-vdW", "program": "VASP 6.6.1", "in_general": "The crystal is relaxed with density functional theory in VASP, a plane-wave PAW code, using optB86b-vdW, a nonlocal van der Waals functional, with spin. DFT starts from a learned potential's guess (PET-MAD or PET-OMat) where that lies near the starting structure, and from the starting structure too where the guess goes far. A few collinear magnetic orders are tried wherever a moment survives, and the relaxation keeps the starting symmetry unless such an order lowers it. All this is at 0 K, for perfectly ordered crystals, without zero-point energy, spin–orbit coupling or a Hubbard U. VASP gives the energies, forces and stresses, and our own optimiser moves the atoms and the cell, with the stress corrected for the finite cutoff.", "caveats": ["Spin–orbit coupling, which is left out, may narrow this gap. In our tests on 207 iodides, pooled over methods from PBE and r²SCAN to hybrids and G₀W₀, it took 0.2 eV off the gap in the median, and up to 0.5."]}, "structure": {"cell": {"a": 7.305}, "sites": [["Rb", "4a", 0, 0, 0], ["I", "4b", 0.5, 0.5, 0.5]], "relaxed_in": "optB86b-vdW", "starting_structure": "a measured one from the Crystallography Open Database", "before_relaxation": {"space_group": "Fm-3m", "cell": {"a": 7.329}, "sites": [["Rb", "4a", 0, 0, 0], ["I", "4b", 0.5, 0.5, 0.5]]}}, "values": {"volume_Å3_per_atom": 48.73, "density_g_per_cm3": 3.62, "formation_energy_eV_per_atom": -1.549, "band_gap_eV": 3.84, "least_direct_gap_eV": 3.84, "magnetic_order": "none"}, "measured": ["Measured at an unlisted temperature: a = 7.342 Å (Wyckoff, Crystal Structures, volume 1, 1963; COD 9008710). The relaxed volume is 1.5% smaller.", "The calculation began from the structure of COD 9009738 (the Crystallography Open Database).", "That cell is probably in kX units, and so 0.2% too short, which makes its volume 0.6% too small."], "notes_on_the_results": {"notes": ["Relaxed RbI: space group Fm-3m, 2 atoms in the primitive cell, 48.73 Å³ per atom, 3.62 g/cm³", "Neighbours: Rb has 6 I at 3.65 Å [RbI₆ octahedron]. I has 6 Rb at 3.65 Å.", "Formation energy: −1.549 eV per atom, from bcc Rb (space group Im-3m) and solid I₂ (space group Cmce).", "Magnetism: no moments survive from a start with parallel spins.", "Band gap (optB86b-vdW): 3.84 eV, direct, at Γ. Spin–orbit coupling, which is left out, may narrow this gap. In our tests on 207 iodides, pooled over methods from PBE and r²SCAN to hybrids and G₀W₀, it took 0.2 eV off the gap in the median, and up to 0.5."]}, "run_times": {"this_calculation": ["VASP, optB86b-vdW single point (2 atoms, 4×4×4 k-mesh, spin-polarised, light settings): 12 s on 16 vCPUs (Intel Xeon).", "The learned potential PET-OMat, finite-difference Hessian to precondition DFT's relaxation, 2 runs (2 atoms): 6 to 8 s each on 4 vCPUs (AMD EPYC).", "VASP, optB86b-vdW relaxation, 2 runs (2 atoms): 35 s (6×6×6 k-mesh, 3 steps) and 45 s (4×4×4 k-mesh, 4 steps) on 16 vCPUs (AMD EPYC).", "VASP, optB86b-vdW single point with band energies (2 atoms, 5×5×5 k-mesh, bands at 31 k-points): 26 s on 16 vCPUs (AMD EPYC).", "Together these used 32 vCPU-minutes."]}}